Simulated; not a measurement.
{"formula": "Cu2HgSnTe4", "space_group": "I-42m", "property": "electric field gradients and quadrupole couplings", "method": {"name": "r²SCAN+rVV10", "program": "dft", "known_error": "These runs use's own PAW data, which differ from the ground state's."}, "notes": ["The gradients are for atoms at rest. Vzz is the tensor's principal value of largest size. A coupling is the size of eQVzz/h, for the isotope's tabulated quadrupole moment Q (Stone, IAEA, INDC(NDS)-0833, 2021).", "Spin–orbit coupling is left out, which can move the gradients at and beside Hg, Sn and Te. In our tests it moved some heavy elements' by next to nothing, and Bi's in Bi₂Se₃ by over half.", "We haven't compared a gradient at Hg with measurement, so the known error doesn't cover it.", "The remaining notes are on the crystal's structure and ground state.", "r²SCAN+rVV10 puts Cu's and Ag's filled d levels too high, so such a compound's gap is typically 0.6 to 1.1 eV too narrow, and can close."], "caution": "Some of these results are doubtful; see the notes after them.", "values": {"sites": {"Cu": {"Vzz_1e21_V_per_m2": -0.59, "asymmetry": 0.0, "isotope": "63Cu", "quadrupole_coupling_size_MHz": 3.15, "highest_NQR_line_MHz": 1.58}, "Hg": {"Vzz_1e21_V_per_m2": -1.77, "asymmetry": 0.0, "Vzz_axis": "along c", "isotope": "201Hg", "quadrupole_coupling_size_MHz": 16.6, "highest_NQR_line_MHz": 8.29}, "Sn": {"Vzz_1e21_V_per_m2": -1.65, "asymmetry": 0.0}, "Te": {"Vzz_1e21_V_per_m2": 35.4, "asymmetry": 0.67}}}, "structure": {"cell": {"a": 6.222, "c": 12.291}, "sites": [["Cu", "4d", 0, 0.5, 0.25], ["Hg", "2a", 0, 0, 0], ["Sn", "2b", 0, 0, 0.5], ["Te", "8i", 0.2476, 0.2476, 0.3574]], "relaxed_in": "r²SCAN+rVV10", "starting_structure": "a calculated one from the Materials Project"}, "ground_state": {"method": "r²SCAN+rVV10", "program": "dft", "energy_above_hull_meV_per_atom": 2, "magnetic_order": "none"}, "notes_on_the_results": {"notes": ["At Cu, Sn and Te, a coarser mesh of k-points may change the gradient by up to a quarter, or by 0.04 × 10²¹ V/m² where it is small."]}, "run_times": {"this_property": ["r²SCAN+rVV10 single point with electric field gradients (8 atoms, 2,025 k-points): 82 s on 4 vCPUs (Intel Xeon).", "r²SCAN+rVV10 single point with electric field gradients on a coarser k-mesh as a check (8 atoms, 800 k-points): 73 s on 4 vCPUs (Intel Xeon).", "Together these used 10 vCPU-minutes."]}}